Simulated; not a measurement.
{"formula": "CrTiO4", "space_group": "P2_1/c", "property": "magnetocrystalline anisotropy and orbital moments", "method": {"name": "r²SCAN with spin–orbit coupling, by second variation with a local stand-in for r²SCAN's exchange–correlation kernel in the spins' response", "program": "dft", "known_error": "On 20 ferromagnetic metals in our tests, given their measured structures and orders, it had the measured easy direction for 15 and the anisotropy constant within a factor of two for 10, but another order can reverse its sign."}, "notes": ["The finest k-mesh has 2,688 points, with 76 empty bands and a smearing of 0.1 eV.", "An element's sites are numbered as they come in the structure.", "The remaining notes are on the crystal's structure and ground state.", "r²SCAN+U can choose the wrong magnetic order, or give one to a crystal that really has none."], "caution": "The crystal's structure or ground state is in some doubt; see the notes after the results.", "structure": {"cell": {"a": 5.387, "b": 4.504, "c": 5.369, "beta": 113.5}, "sites": [["Cr", "2a", 0, 0, 0], ["Ti", "2d", 0.5, 0, 0.5], ["O", "4e", 0.1459, 0.2048, 0.3473], ["O", "4e", 0.3452, 0.6932, 0.649]], "relaxed_in": "r²SCAN+U (U = 1 eV on Cr and 1.4 eV on Ti)", "starting_structure": "a calculated one from the Alexandria database"}, "values": {"anisotropy_constant_MJ_per_m3": null}, "ground_state": {"method": "r²SCAN+U", "program": "dft", "energy_above_hull_meV_per_atom": 50, "magnetic_order": "ferromagnetic"}, "notes_on_the_results": {"notes": ["None of the figures below is given as a value, since it is an oxide or a halide that comes out as a metal, which is often false and then spoils the anisotropy.", "Spin–orbit coupling is added to the collinear state by second variation. In r²SCAN the spin moments within atomic spheres are Cr 1.78, Ti 0.05, O1 −0.09 μB. This calculation leaves out the U, so its moments and gap differ from the ground state's. The net spin moment gives μ₀M = 0.39 T.", "The easiest direction comes out as [304]. Spins along b cost 0.0382 meV per magnetic atom more, and along [2 0 −1], the hardest, 0.0443. The barrier between the first two is K = 0.102 MJ/m³, to within about 0.001 from the k-points and their smearing.", "Orbital moments within atomic spheres, in second variation, with the spins along [304] and then along b, and positive where parallel to the atom's spin: Cr −0.030 and −0.029 μB.", "The remaining notes are on the crystal's structure and ground state.", "The crystal comes out as a metal with its U, which suits insulators: a U favours moments, and an order of charges or orbitals that would open a gap can be missed."]}, "run_times": {"this_property": ["r²SCAN single point with force-theorem magnetic anisotropy, 2 runs (12 atoms, 336 k-points, spin-polarised): 46 s and 1.7 min (2,688-point k-mesh for the non-self-consistent bands) on 16 vCPUs (AMD EPYC).", "pymatgen, Ewald sums of magnetic dipoles: 1 s on 4 vCPUs (Intel Xeon).", "Together these used 39 vCPU-minutes."]}}